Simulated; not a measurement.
{"material": "ZrO2 with Sc on 12.5% of the cation sites and Ta on 12.5% of the cation sites, stress-free", "series": ["Fluorite oxides with 4 Sc on cation sites and 4 Ta on cation sites, in a cell of 32 formula units, stress-free: the host changes", "ZrO2 with 4 X on cation sites and 4 Ta on cation sites, in a cell of 32 formula units, stress-free: the element X changes", "ZrO2 with n Sc on cation sites and n Ta on cation sites, in a cell of 32 formula units, stress-free: the number n changes"], "method": "Plane-wave PAW DFT in our DFT code, with static nuclei, in a neutral periodic cell of 32 formula units, Zr24Sc4Ta4O64. Structures were searched with the learned potential PET-MAD, which also proposed the steps, and relaxed on r²SCAN+rVV10's forces at the k-point (¼, ¼, ¼). Values in r²SCAN, PBEsol and LDA are each relaxed again in that functional, on its own lattice, and HSE06's are single points on the r²SCAN+rVV10 structures. Energies, gaps and charges are taken on four k-points that include Γ, after a search for lower electronic states, which also tries spin in the main method, and in the others if the gap is narrow. A gap is between the last filled and the first empty level there, a defect's included. The smooth cutoff is centred at 570 eV, or 510 eV in HSE06. The cell's edges are free and its angles held, but for the monoclinic phase's own. The polar phase's long axis is a, its polar and spacer layers alternate along b, and its polar axis is c. Space groups are those of the pure oxides. Each phase was tested for a plateau by relaxing its atoms further, towards 0.001 eV/Å, and then its cell if they moved, and any fall of over 0.5 meV per formula unit was kept. The cations are in one fixed quasi-random arrangement. Coordinations are Hoppe's effective ones, with their weighted bond lengths. The search for the tetragonal phase leans against forms in which Hf and Zr lose their eighth bond, and of two searches for a sevenfold phase, one that keeps it whole is preferred to one that half collapses. Two cells' levels are lined up by the mean electrostatic potential at their O atoms. There is no vibrational, surface or interface energy.", "known_errors": ["The checks against measurements give mean differences, for r²SCAN+rVV10 unless another method is named. Our marks were set beforehand. A value's is in brackets, and changes between compositions or stresses have to be within 50% of their size, with 80% going the right way.", "The polar phase's lattice constants, against measured ones of HfO2 with Ce, Y or Zr and of ZrO2: 0.6% off on 16 values (mark 1%). This met our marks.", "The HSE06 gap, against a film of Hf0.5Zr0.5O2: 6% too high on 1 value (mark 10%). This met our marks.", "The tetragonal phase's energy over the monoclinic's at 0 K, against the heats of that change in hot HfO2 and ZrO2: 28% too high on 2 values (mark 30%); the change is 98% off. This missed our marks.", "Whether the dopants with which one lab found a high remanent polarisation (Y, La, Sr, Ba, Nd, Sm and Er) favour polar over monoclinic HfO2, at 6.25%, more than those with a low one (Al, Ga, In, Mg, Co and Ni): 42 of 42 pairs go the right way. This met our marks. The order within either group wasn't tested.", "Which way HfO2's phases move with more Y, Sr, Ba, Mg or Ce, against experiment: 5 of 6 go the right way. This met our marks. The wrong one is Mg's.", "Other dopants weren't checked, nor the effects of vacancies or strain.", "VASP's r²SCAN+rVV10 differs by 6% on 23 energies (of 36 meV per formula unit on average).", "In undoped crystals, on 33 energies (of 47 meV per formula unit on average), the differences from the RPA are 6% for r²SCAN+rVV10, 33% for r²SCAN, 13% for PBEsol, 35% for LDA and 50% for HSE06.", "A doped cell's stress-free phases are searched twice, the second time harder. So a lower form may remain.", "Another quasi-random arrangement of the dopants changed 84 energies between phases by 24% on average, and 28 meV per formula unit at most."], "doubts": ["Some of these results are doubtful; see the notes after them."], "energy_over_the_polar_phase_meV_per_formula_unit": {"monoclinic (P2₁/c)": {"r²SCAN+rVV10": -36.3, "r²SCAN": -51.7, "PBEsol": -54.5, "LDA": -42.4, "HSE06": -62.7, "methods_agree_on_the_sign": "yes"}, "antipolar orthorhombic (Pbca)": {"r²SCAN+rVV10": -14.5, "r²SCAN": -10.1, "PBEsol": -12.0, "LDA": -14.6, "HSE06": -7.4, "methods_agree_on_the_sign": "yes"}, "tetragonal (P4₂/nmc)": {"r²SCAN+rVV10": 34.5, "PBEsol": 34.9, "LDA": 26.6, "HSE06": 35.4, "methods_agree_on_the_sign": "yes among these, but there is no value in r²SCAN"}, "non-polar orthorhombic (Pbcn)": {"r²SCAN+rVV10": 67.8, "r²SCAN": 28.9, "PBEsol": 67.8, "HSE06": 0.5, "methods_agree_on_the_sign": "too close to tell among these, but there is no value in LDA"}}, "lowest_of_these": {"r²SCAN+rVV10": "monoclinic", "r²SCAN": "monoclinic", "PBEsol": "monoclinic", "LDA": "monoclinic", "HSE06": "monoclinic"}, "r²SCAN+rVV10_over_the_polar_phase_in_two_other_quasi_random_arrangements_searched_once_meV_per_formula_unit": [{"monoclinic": -42.1, "antipolar": -15.2, "tetragonal": 33.9, "Pbcn": 65.6}, {"monoclinic": -42.3, "antipolar": -13.6, "tetragonal": 27.7, "Pbcn": 57.8}], "changes": {"from": "ZrO2, stress-free", "the monoclinic (P2₁/c) phase's energy over the polar phase's, in meV per formula unit": {"r²SCAN+rVV10": -2.1, "r²SCAN": -1.3, "PBEsol": -1.8, "LDA": -2.9, "HSE06": 0.0, "methods_agree_on_the_sign": "too close to tell"}, "the antipolar orthorhombic (Pbca) phase's energy over the polar phase's, in meV per formula unit": {"r²SCAN+rVV10": -0.7, "r²SCAN": -0.1, "PBEsol": -0.8, "LDA": -1.4, "HSE06": 0.0, "methods_agree_on_the_sign": "too close to tell"}, "the tetragonal (P4₂/nmc) phase's energy over the polar phase's, in meV per formula unit": {"r²SCAN+rVV10": 7.7, "PBEsol": 8.9, "LDA": 16.5, "HSE06": 3.7, "methods_agree_on_the_sign": "yes among these, but there is no value in r²SCAN"}, "the polar phase's gap, in eV": {"r²SCAN+rVV10": -0.35, "r²SCAN": -0.33, "PBEsol": -0.32, "LDA": -0.36, "HSE06": -0.36, "methods_agree_on_the_sign": "yes"}, "the polar phase's last filled and first empty levels, in eV": {"HSE06": [0.11, -0.25]}}, "phases": {"polar orthorhombic (Pca2₁)": {"search": "PET-MAD relaxed 51 starts, of which 51 kept this phase, and r²SCAN+rVV10 refined 2.", "r²SCAN+rVV10": {"a_b_c_A": [5.245, 5.027, 5.056], "volume_per_cation_site_A3": 33.32, "by_element": {"Sc": {"coordination": 6.6, "bond_A": 2.155, "bader_charge_e": 2.13}, "Zr": {"coordination": 6.7, "bond_A": 2.142, "bader_charge_e": 2.69}, "Ta": {"coordination": 6.5, "bond_A": 2.041, "bader_charge_e": 3.04}, "O": {"coordination": 3.3, "bond_A": 2.126, "bader_charge_e": -1.33}}, "mean_anion_shifts_from_fluorite_A": {"tetragonal_along_a": 0.359, "polar_along_c": 0.285, "antipolar_along_c": 0.284}, "rms_shift_from_the_pure_phase_A": 0.07}, "r²SCAN": {"a_b_c_A": [5.263, 5.038, 5.071]}, "PBEsol": {"a_b_c_A": [5.233, 5.018, 5.046]}, "LDA": {"a_b_c_A": [5.187, 4.982, 5.004]}, "gap_eV": {"r²SCAN+rVV10": 4.05, "r²SCAN": 4.07, "PBEsol": 3.55, "LDA": 3.54, "HSE06": 5.16}}, "monoclinic (P2₁/c)": {"search": "PET-MAD relaxed 51 starts, of which 51 kept this phase, and r²SCAN+rVV10 refined 2.", "r²SCAN+rVV10": {"a_b_c_A": [5.259, 5.095, 5.199], "angles_deg": [90.0, 90.0, 99.1], "volume_per_cation_site_A3": 34.39, "by_element": {"Sc": {"coordination": 6.4, "bond_A": 2.144, "bader_charge_e": 2.12}, "Zr": {"coordination": 6.7, "bond_A": 2.137, "bader_charge_e": 2.68}, "Ta": {"coordination": 6.6, "bond_A": 2.042, "bader_charge_e": 3.03}, "O": {"coordination": 3.4, "bond_A": 2.125, "bader_charge_e": -1.33}}}, "r²SCAN": {"a_b_c_A": [5.301, 5.12, 5.192], "angles_deg": [90.0, 90.0, 99.3]}, "PBEsol": {"a_b_c_A": [5.266, 5.095, 5.181], "angles_deg": [90.0, 90.0, 99.5]}, "LDA": {"a_b_c_A": [5.208, 5.051, 5.151], "angles_deg": [90.0, 90.0, 99.4]}, "gap_eV": {"r²SCAN+rVV10": 3.85, "r²SCAN": 3.84, "PBEsol": 3.32, "LDA": 3.33, "HSE06": 4.92}, "last_filled_and_first_empty_levels'_shifts_from_the_polar_phase_eV": {"HSE06": [-0.01, -0.24]}}, "antipolar orthorhombic (Pbca)": {"search": "PET-MAD relaxed 51 starts, of which 51 kept this phase, and r²SCAN+rVV10 refined 2.", "r²SCAN+rVV10": {"a_b_c_A": [5.227, 4.999, 5.057], "volume_per_cation_site_A3": 33.04, "by_element": {"Sc": {"coordination": 6.7, "bond_A": 2.162, "bader_charge_e": 2.13}, "Zr": {"coordination": 6.8, "bond_A": 2.144, "bader_charge_e": 2.69}, "Ta": {"coordination": 6.7, "bond_A": 2.048, "bader_charge_e": 3.04}, "O": {"coordination": 3.4, "bond_A": 2.129, "bader_charge_e": -1.33}}}, "r²SCAN": {"a_b_c_A": [5.237, 5.012, 5.072]}, "PBEsol": {"a_b_c_A": [5.218, 4.99, 5.047]}, "LDA": {"a_b_c_A": [5.18, 4.953, 5.005]}, "gap_eV": {"r²SCAN+rVV10": 4.0, "r²SCAN": 3.99, "PBEsol": 3.49, "LDA": 3.5, "HSE06": 5.1}, "last_filled_and_first_empty_levels'_shifts_from_the_polar_phase_eV": {"HSE06": [-0.09, -0.15]}}, "tetragonal (P4₂/nmc)": {"search": "PET-MAD relaxed 51 starts, of which 50 kept this phase, and r²SCAN+rVV10 refined 4.", "r²SCAN+rVV10": {"a_b_c_A": [5.197, 5.069, 5.062], "volume_per_cation_site_A3": 33.34, "by_element": {"Sc": {"coordination": 6.3, "bond_A": 2.155, "bader_charge_e": 2.14}, "Zr": {"coordination": 6.6, "bond_A": 2.148, "bader_charge_e": 2.7}, "Ta": {"coordination": 5.2, "bond_A": 1.973, "bader_charge_e": 3.01}, "O": {"coordination": 3.1, "bond_A": 2.121, "bader_charge_e": -1.33}}, "rms_shift_from_the_pure_phase_A": 0.18, "share_of_Hf_and_Zr_with_eight_bonds_of_those_that_vacancies_allow": 1}, "PBEsol": {"a_b_c_A": [5.175, 5.06, 5.052]}, "LDA": {"a_b_c_A": [5.098, 5.021, 5.01]}, "gap_eV": {"r²SCAN+rVV10": 4.41, "PBEsol": 3.9, "LDA": 3.8, "HSE06": 5.54}, "last_filled_and_first_empty_levels'_shifts_from_the_polar_phase_eV": {"HSE06": [-0.2, 0.19]}}, "non-polar orthorhombic (Pbcn)": {"search": "PET-MAD relaxed 51 starts, of which 50 kept this phase, and r²SCAN+rVV10 refined 2.", "r²SCAN+rVV10": {"a_b_c_A": [5.668, 4.949, 5.187], "volume_per_cation_site_A3": 36.37, "by_element": {"Sc": {"coordination": 5.8, "bond_A": 2.108, "bader_charge_e": 2.14}, "Zr": {"coordination": 5.7, "bond_A": 2.092, "bader_charge_e": 2.7}, "Ta": {"coordination": 5.7, "bond_A": 1.982, "bader_charge_e": 3.04}, "O": {"coordination": 2.8, "bond_A": 2.075, "bader_charge_e": -1.34}}}, "r²SCAN": {"a_b_c_A": [5.719, 4.938, 5.214]}, "PBEsol": {"a_b_c_A": [5.681, 4.932, 5.185]}, "gap_eV": {"r²SCAN+rVV10": 4.61, "r²SCAN": 4.59, "PBEsol": 4.1, "HSE06": 5.72}, "last_filled_and_first_empty_levels'_shifts_from_the_polar_phase_eV": {"HSE06": [-0.35, 0.22]}}}, "r²SCAN+rVV10_structure_of_the_polar_phase": {"cell_A": [[10.489, 0.0, 0.0], [0.0, 10.053, 0.0], [0.0, 0.0, 10.112]], "fractional_positions": {"Sc": "0.0152 0.0071 0.0024; 0.4861 0.2434 0.2562; 0.5189 0.5031 0.5007; 0.7688 0.7472 0.0027", "Zr": "0.0168 0.0084 0.5003; 0.9865 0.2399 0.2503; 0.9879 0.2391 0.7527; 0.0126 0.5084 0.0014; 0.0141 0.5072 0.4995; 0.9825 0.7440 0.2484; 0.9803 0.7439 0.7536; 0.2358 0.0109 0.2462; 0.2336 0.0090 0.7512; 0.2656 0.2391 0.9994; 0.2711 0.2418 0.4973; 0.2334 0.5075 0.7515; 0.2645 0.7445 0.9977; 0.2646 0.7401 0.5000; 0.5158 0.0104 0.0020; 0.5155 0.0092 0.4952; 0.4855 0.2412 0.7482; 0.5159 0.5081 0.0003; 0.4851 0.7401 0.2503; 0.7350 0.0107 0.2470; 0.7366 0.0058 0.7561; 0.7647 0.2404 0.9995; 0.7638 0.2405 0.4982; 0.7640 0.7404 0.4968", "Ta": "0.2342 0.5092 0.2498; 0.4827 0.7386 0.7483; 0.7300 0.5103 0.2474; 0.7329 0.5107 0.7494", "O": "0.1335 0.1496 0.1267; 0.1185 0.1441 0.3750; 0.1352 0.1438 0.6244; 0.1202 0.1461 0.8743; 0.0694 0.4156 0.1886; 0.1869 0.4124 0.4219; 0.0668 0.4087 0.6790; 0.1841 0.4117 0.9323; 0.1399 0.6391 0.1288; 0.1153 0.6413 0.3733; 0.1340 0.6418 0.6252; 0.1133 0.6437 0.8775; 0.0692 0.9090 0.1824; 0.1861 0.9094 0.4319; 0.0681 0.9085 0.6792; 0.1858 0.9110 0.9304; 0.3816 0.1113 0.1254; 0.3688 0.1021 0.3755; 0.3849 0.1021 0.6259; 0.3691 0.1054 0.8747; 0.3146 0.3537 0.1854; 0.4369 0.3360 0.4387; 0.3177 0.3404 0.6819; 0.4349 0.3411 0.9311; 0.3816 0.6022 0.1267; 0.3578 0.6022 0.3704; 0.3923 0.6106 0.6271; 0.3664 0.6085 0.8730; 0.3200 0.8415 0.1750; 0.4349 0.8350 0.4311; 0.3192 0.8333 0.6877; 0.4384 0.8356 0.9210; 0.6348 0.1447 0.1241; 0.6199 0.1448 0.3757; 0.6343 0.1382 0.6270; 0.6159 0.1476 0.8760; 0.5747 0.4129 0.1806; 0.6896 0.4110 0.4190; 0.5750 0.4111 0.6847; 0.6876 0.4151 0.9225; 0.6373 0.6406 0.1261; 0.6185 0.6408 0.3724; 0.6370 0.6428 0.6314; 0.6090 0.6429 0.8675; 0.5653 0.9096 0.1816; 0.6832 0.9094 0.4310; 0.5628 0.8956 0.6821; 0.6823 0.9136 0.9324; 0.8825 0.1118 0.1260; 0.8681 0.1043 0.3759; 0.8850 0.1106 0.6260; 0.8644 0.1096 0.8744; 0.8170 0.3523 0.1851; 0.9367 0.3355 0.4363; 0.8137 0.3509 0.6865; 0.9370 0.3379 0.9369; 0.8802 0.6024 0.1275; 0.8617 0.5992 0.3712; 0.8775 0.6009 0.6260; 0.8592 0.5988 0.8705; 0.8172 0.8406 0.1851; 0.9357 0.8338 0.4336; 0.8160 0.8413 0.6763; 0.9327 0.8386 0.9276"}}, "notes_on_the_results": {"doubts": ["In r²SCAN, the tetragonal phase distorted past our own limits for counting it as that phase. It ended 0.26 Å rms from the pure tetragonal phase, with 0 atoms over 0.7 Å from its sites, and 36% of the way to the polar phase.", "In LDA, the Pbcn phase relaxed to a structure nearer to the polar phase. It ended 0.06 Å rms from the pure polar phase, with 0 atoms over 0.7 Å from its sites, and 2% of the way to another variant of it."]}, "run_times": ["one phase's search with PET-MAD, and its r²SCAN+rVV10 relaxations in our DFT code, 20 runs (96 atoms): 121 to 871 s each on 8 vCPUs (AMD EPYC, Intel Xeon).", "tighter r²SCAN+rVV10 relaxations of the phases in our DFT code, 15 runs (96 atoms): 47 to 258 s each on 8 vCPUs (AMD EPYC, Intel Xeon).", "r²SCAN+rVV10 single points in our DFT code, with a search for lower electronic states and Bader charges (96 atoms): 1,827 s on 8 vCPUs (Intel Xeon).", "the phases, bands and saddle relaxed again in r²SCAN, in our DFT code, with steps from PET-MAD (96 atoms): 8,982 s on 8 vCPUs (Intel Xeon).", "tighter r²SCAN relaxations of the phases in our DFT code (96 atoms): 203 s on 8 vCPUs (Intel Xeon).", "r²SCAN single points in our DFT code, with a search for lower electronic states (96 atoms): 864 s on 8 vCPUs (Intel Xeon).", "the phases, bands and saddle relaxed again in PBEsol, in our DFT code, with steps from PET-MAD (96 atoms): 1,594 s on 8 vCPUs (Intel Xeon).", "tighter PBEsol relaxations of the phases in our DFT code (96 atoms): 409 s on 8 vCPUs (Intel Xeon).", "PBEsol single points in our DFT code, with a search for lower electronic states (96 atoms): 253 s on 8 vCPUs (Intel Xeon).", "the phases, bands and saddle relaxed again in LDA, in our DFT code, with steps from PET-MAD (96 atoms): 3,084 s on 8 vCPUs (Intel Xeon).", "tighter LDA relaxations of the phases in our DFT code (96 atoms): 141 s on 8 vCPUs (AMD EPYC).", "LDA single points in our DFT code, with a search for lower electronic states (96 atoms): 226 s on 8 vCPUs (Intel Xeon).", "HSE06 single points in our DFT code, with a search for lower electronic states (96 atoms): 2,326 s on 16 vCPUs (Intel Xeon).", "r²SCAN+rVV10 single points in our DFT code, with a search for lower electronic states, 2 runs (96 atoms): 225 to 262 s each on 16 vCPUs (AMD EPYC, Intel Xeon Platinum 8488C).", "r²SCAN+rVV10 single points in our DFT code, with a search for lower electronic states (96 atoms): 276 s on 8 vCPUs (Intel Xeon).", "HSE06 single points in our DFT code, with a search for lower electronic states (96 atoms): 73 s on one H100."]}